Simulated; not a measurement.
{"formula": "C8H7Cl2N3S", "space_group": "P-1", "property": "spin–orbit splittings at the band edges", "method": {"name": "r²SCAN with spin–orbit coupling", "program": "dft", "known_error": "In our tests on 11 semiconductors with no atom heavier than tellurium, r²SCAN's split-off energies were typically 5% under the measured ones (in Carrier and Wei, arXiv:cond-mat/0403409), while its gaps are usually too narrow, and its spin splittings have had only one test against measurement (Sakano et al., arXiv:1205.3005)."}, "notes": ["The bands, and so the gap, were made self-consistent with spin–orbit coupling, with no atom moved.", "The crystal has an inversion, which with time reversal keeps every level twofold, so no band's spins are split.", "Coordinates of k are in the reciprocal axes of the conventional cell.", "The remaining notes are on the crystal's structure and ground state.", "In a crystal of molecules, the gap in r²SCAN+rVV10 was typically 35 to 45% narrower than by G₀W₀ in our tests."], "values": {"r²SCAN_gap_without_the_coupling_eV": 2.25, "r²SCAN_gap_with_the_coupling_eV": 2.25, "valence_top_at": "zone-boundary point k = (0, 0.5, −0.5)", "conduction_bottom_at": "zone-boundary point k = (0, 0.5, 0)", "valence_spin_splitting_meV": 0, "valence_spin_splitting_coefficient_α_eV_Å": 0, "conduction_spin_splitting_meV": 0, "conduction_spin_splitting_coefficient_α_eV_Å": 0}, "structure": {"cell": {"a": 7.823, "b": 8.105, "c": 8.277, "alpha": 100.86, "beta": 102.58, "gamma": 94.2}, "sites": [["C", "2i", 0.1031, 0.2412, 0.4085], ["C", "2i", 0.2056, 0.9062, 0.1289], ["C", "2i", 0.2631, 0.8649, 0.9729], ["C", "2i", 0.2838, 0.9868, 0.8764], ["C", "2i", 0.3033, 0.7021, 0.9126], ["C", "2i", 0.3409, 0.9495, 0.7289], ["C", "2i", 0.3609, 0.6607, 0.7644], ["C", "2i", 0.3787, 0.7861, 0.6742], ["H", "2i", 0.0869, 0.4797, 0.3665], ["H", "2i", 0.0974, -0.016, 0.3878], ["H", "2i", 0.1471, 0.332, 0.2096], ["H", "2i", 0.1895, 0.806, 0.1974], ["H", "2i", 0.2527, 0.1134, 0.9195], ["H", "2i", 0.3541, 0.0452, 0.6556], ["H", "2i", 0.3871, 0.5332, 0.7194], ["N", "2i", 0.1232, 0.3638, 0.3259], ["N", "2i", 0.1315, 0.0845, 0.3369], ["N", "2i", 0.1792, 0.0586, 0.1876], ["S", "2i", 0.0536, 0.2729, 0.6002], ["Cl", "2i", 0.2808, 0.5422, 0.023], ["Cl", "2i", 0.4438, 0.7363, 0.4855]], "relaxed_in": "r²SCAN+rVV10", "starting_structure": "a measured one from the Crystallography Open Database"}, "ground_state": {"method": "r²SCAN+rVV10", "program": "dft", "energy_above_hull_meV_per_atom": 317, "magnetic_order": "none"}, "notes_on_the_results": {"notes": ["Without the coupling, neither edge is a threefold level that lies clear of the other bands, so no split-off energy is given."]}, "run_times": {"this_property": ["r²SCAN single point, 2 runs (42 atoms): 7 s (18 k-points) and 12 s (96 k-points) on 16 vCPUs (AMD EPYC).", "r²SCAN single point with band energies, 2 runs (42 atoms, 18 k-points): 9 s (bands at 30 k-points) and 21 s (bands at 106 k-points) on 16 vCPUs (AMD EPYC).", "r²SCAN+SOC single point with band energies (42 atoms, 18 k-points, with a search for the band edges over many further k-points): 17 s on 16 vCPUs (AMD EPYC).", "Together these used 18 vCPU-minutes."]}}